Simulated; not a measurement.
{"what": "Modifying a surface, as before an etch: added S, on bare Si(111), with adatoms and rest atoms (2×2)", "coverage": "12 S atoms in the cell, which is 7.8 per nm², or 1 for each (1×1) cell of the unreconstructed face", "series": "The coverage changes, through 1, 3, 6, 12, 18 and 24 in the cell.", "method": "Plane-wave PAW DFT in our DFT code, with a smooth cutoff centred on 570 eV, a Γ-centred 3×3 mesh, a dipole correction, and Gaussian smearing of 0.02 eV, extrapolated to zero. Slabs and gases were relaxed in r²SCAN+rVV10. RPBE, rev-vdW-DF2 and HSE06 are single points on the r²SCAN+rVV10 structures and lattice, and of those only rev-vdW-DF2 has dispersion. The cell keeps the untreated lattice, so a modified layer can be strained. Energies have no zero-point, thermal or spin–orbit terms, and none is a barrier. Each slab's energy had a search for lower electronic states, spin-polarised ones included (a lighter one in HSE06). Each gas is the lowest of a few shapes, in each functional's own lowest spin, which needn't be the measured ground state.", "starting_surface": "H₁₂Si₇₅, over 153.5 Å². The slab was cut from the bulk crystal, with 3 bilayers, adatoms on T4 sites and an H-capped back. The lowest bilayer and its H are held. The (2×2) pattern is a model of the real face's larger 7×7 reconstruction.", "search": "Basin hopping with short anneals, on the learned potentials PET-MAD-XS and PET-MAD-S (1.6), which have no spin, tried 10,937 structures, with the added atoms on the surface, in its bonds and beneath it. From the lowest, 200 more were tried on another learned potential. The lowest structures at a neighbouring coverage (after a further search) were also tried here, first on a learned potential. The structure shown was missed by this coverage's own search, and found by a further search from a neighbouring coverage's lowest. The surface's own atoms could move, but none was added or lost. A structure didn't count if a molecule had come off, if two like added atoms had bonded, if one lay among the held atoms, or if it stood over 6 Å above the starting top. DFT calculated 28 of them and relaxed 27, with PET-MAD-S choosing the optimiser's steps. DFT ranked them without spin, apart from the few that had a search for lower states, and then tried 8 of the others again with spin. The lowest in this cell needn't be the real surface's form, nor one that it can reach.", "known_errors": "This kind's check against measurements passed for structures, and missed for energies and levels. In r²SCAN+rVV10, 25 bond lengths of adatoms on metals, Si and Ge were off by a mean 1.3% (0.03 Å), and the commonest site was right in all 30 layers, though for I on Ni(100) the lowest structure was a rebuilt one, and not the measured overlayer. It overbound H, O, Cl and I on metals by a mean 12% of the bond to the free atom (0.41 eV in 14 cases, against a mark of 8%), and by 28% in the four with a halogen. On those 14, rev-vdW-DF2 erred by 12% and RPBE by 5%. They take the lowest calculated coverage, which can be below the measured one. In r²SCAN+rVV10, eight changes of a work function, ionisation energy or electron affinity were off by a mean 38% (0.51 eV, against a mark of 25%), and 11 of 12 measured signs were right. The largest error was 87% (2.6 eV), for O on diamond, where the search found a rebuilt layer that the real surface needn't have. No binding energy was checked on a semiconductor. Against nine measured enthalpies of reactions among main-group gases, the bare electronic energies were off by a mean 2% (0.16 eV) in r²SCAN+rVV10, 8% in RPBE, 5% in rev-vdW-DF2 and 2% in HSE06. Against four of tungsten's fluorides, which also lack spin–orbit coupling, r²SCAN+rVV10 overbound by a mean 7% (0.9 eV). Removal energies haven't been checked against measurements, and aren't etch rates. They can jump by several eV between coverages, with how well the hole heals. Of about 1,600 whose remaining atoms another calculation also reached, a fifth were over 10% lower with the rest in its lowest known form. RPBE's removal energies can be far below the others'. In one test each on Si, TiN and HfO₂, relaxing the slabs in RPBE at its own volume raised them by 1, 5 and 19% (up to 0.65 eV), which closed under a fifth of that difference. A second search, twice as hard and from another seed, ended over 0.05 eV a cell above or below the first in 3 of 78 plain overlayers, and in 33 of 76 rebuilt layers. Those 33 differed by a median 3% of the mean reaction energy (0.04 eV), and four by over 10%. On the same structures and one k-point, VASP differed from our DFT code by a mean 0.7% in both 173 reaction energies (0.01 eV) and 100 removal energies (0.03 eV). Lower structures can still have been missed. A rebuilt layer's shift of levels depends on the structure that its search ended in, which all the methods share. In 76 such layers a second search moved it by a mean 22% (0.24 eV) in r²SCAN+rVV10, and by up to 2 eV, with a change of sign. It moved 78 plain overlayers' shifts by a mean 4%, and seven of those by 0.05 to 0.5 eV.", "lowest_structure_in_r²SCAN+rVV10": "Back bonds broken in the cell: 20. Added atoms that lie beneath a neighbour: 0. Atoms other than H, N, O, S and halogens that lie over 1.2 Å from the starting places that they best match: 7 Si (up to 5.6 Å; 3 lifted by over 1.5 Å, and at most 3.3). New bonds among the surface's own atoms: 8 Si–Si.", "reaction_energies_eV (negative is downhill)": [{"reaction": "1/2 S₂(g) → S(surface)", "mean_from_the_starting_surface": {"r²SCAN+rVV10": -2.32, "RPBE": -1.86, "rev-vdW-DF2": -2.21, "HSE06": -2.22}, "methods_on_its_sign": "they agree", "mean_from_6_to_12_in_the_cell": {"r²SCAN+rVV10": -2.24, "RPBE": -1.75, "rev-vdW-DF2": -2.15, "HSE06": -2.1}}, {"reaction": "S(g) → S(surface)", "mean_from_the_starting_surface": {"r²SCAN+rVV10": -4.74, "RPBE": -4.2, "rev-vdW-DF2": -4.67, "HSE06": -4.55}, "methods_on_its_sign": "they agree"}, {"reaction": "H₂S(g) → S(surface) + H₂(g)", "mean_from_the_starting_surface": {"r²SCAN+rVV10": -1.5, "RPBE": -1.09, "rev-vdW-DF2": -1.44, "HSE06": -1.28}, "methods_on_its_sign": "they agree"}], "taking_off_an_atom": {"about": "The energy to take one atom of the surface into the gas, alone or with ligands from within 5 Å. PET-MAD-S ranked up to 12 unlike atoms that have enough within that reach, mostly with only their own and the nearest others, and DFT relaxed what the easiest of those left behind. That had no further search, so each value is an upper bound on its reaction's energy in this cell. A lone atom was taken from a modified site. Bonds and moves are net changes, since a like atom can drop into the hole. Only these products were tried.", "from_this_surface": [{"leaves_as": "Si(g)", "its_unpaired_electrons_in_r²SCAN+rVV10": 2, "energy_eV": {"r²SCAN+rVV10": 6.15, "RPBE": 5.47, "rev-vdW-DF2": 5.94, "HSE06": 5.99}, "methods_on_the_sign": "they agree", "bonds_cut": {"Si–Si": 2, "Si–S": 2}, "net_bonds_gained_by_the_rest": {"Si–S": 2}, "atoms_tried": 12, "largest_move_of_the_rest_Å": 1.93}, {"leaves_as": "SiS(g)", "its_unpaired_electrons_in_r²SCAN+rVV10": 0, "energy_eV": {"r²SCAN+rVV10": 4.22, "RPBE": 2.95, "rev-vdW-DF2": 3.85, "HSE06": 3.99}, "methods_on_the_sign": "they agree", "bonds_cut": {"Si–Si": 3, "Si–S": 1}, "net_bonds_gained_by_the_rest": {"Si–Si": 1}, "its_ligands": "It had 1 of its 1 ligand already.", "atoms_tried": 12, "largest_move_of_the_rest_Å": 0.93, "doubts": ["Some of these results are doubtful; see the notes after them."], "with_the_rest_in_its_lowest_known_form": {"about": "Another calculation reached a lower structure of the remaining atoms, by taking SiS off the surface with added S (12 in the cell), in another structure of that surface. Getting there from this one may take several hops, which weren't calculated.", "energy_eV": {"r²SCAN+rVV10": 4.12, "RPBE": 3.42, "rev-vdW-DF2": 3.89, "HSE06": 4.26}, "doubts": ["Some of these results are doubtful; see the notes after them."], "notes_on_the_results": {"doubts": ["It has little or no gap in r²SCAN+rVV10, and the mesh was chosen for a slab with one.", "In RPBE the program warned of: uncompensated moments.", "In rev-vdW-DF2 the program warned of: uncompensated moments."]}}, "notes_on_the_results": {"doubts": ["In HSE06 the program warned of: unconfirmed state."]}}], "from_the_starting_surface": [{"leaves_as": "Si(g)", "its_unpaired_electrons_in_r²SCAN+rVV10": 2, "energy_eV": {"r²SCAN+rVV10": 5.23, "RPBE": 4.85, "rev-vdW-DF2": 5.2, "HSE06": 5.11}, "methods_on_the_sign": "they agree", "bonds_cut": {"Si–Si": 4}, "atoms_tried": 5, "largest_move_of_the_rest_Å": 0.53}]}, "the_modified_layer": {"about": "All in r²SCAN+rVV10, as means over each group. For the surface's own atoms, two numbers are the values before and after the modification. Bonds are judged by distance. A back bond joins two of the starting surface's atoms, other than H and terminal groups, and counts as broken once it's 25% longer or another atom has gone into it. ICOHP (more negative for a stronger covalent bond, and not a bond energy) and the bond order ICOBI come from our DFT code's own, still provisional projection, and compare only between bonds of the same elements. Bader's charges are left out where their basins are in doubt. Löwdin's depend on the projection, and show only trends.", "added_atoms": [{"atoms": "12 S, bonded to 2 Si", "height_over_those_Å": 1.04, "Bader_charge_e": -1.31, "Löwdin_charge_e": -0.25, "S–Si": {"length_Å": 2.169, "range_Å": [2.13, 2.22], "ICOHP_eV": -6.31, "ICOBI": 0.92}}], "lowest_and_highest_added_atom_over_the_starting_top_Å": [-1.31, 3.51], "mean_distance_to_the_nearest_like_added_atom_Å": {"S": 3.37}, "the_surface's_atoms": [{"atoms": "11 Si, bonded to 1 S of the added atoms", "rise_Å": 0.04, "Bader_charge_e": [-0.05, null], "change_of_Löwdin_charge_e": 0.22, "back_bonds_an_atom": {"before": 4.0, "kept": 2.5, "broken": 1.5, "new": {"Si": 0.5}}, "kept_back_bonds": {"to": "Si", "length_Å": [2.388, 2.375], "ICOHP_eV": [-5.11, -5.33], "ICOBI": [0.881, 0.888]}}, {"atoms": "1 Si, bonded to 2 S of the added atoms", "rise_Å": 0.89, "Bader_charge_e": [0.13, 1.2], "change_of_Löwdin_charge_e": 0.26, "back_bonds_an_atom": {"before": 4.0, "kept": 1.0, "broken": 3.0, "new": {"Si": 1.0}}, "kept_back_bonds": {"to": "Si", "length_Å": [2.471, 2.317], "ICOHP_eV": [-4.28, -5.44], "ICOBI": [0.852, 0.876]}}, {"atoms": "1 lifted Si, bonded to 2 S of the added atoms", "rise_Å": 2.52, "Bader_charge_e": [0.35, 1.33], "change_of_Löwdin_charge_e": 0.61, "back_bonds_an_atom": {"before": 3.0, "kept": 0.0, "broken": 3.0, "new": {"Si": 2.0}}}, {"atoms": "2 Si, bonded to 3 S of the added atoms", "rise_Å": 0.8, "Bader_charge_e": [0.13, 1.94], "change_of_Löwdin_charge_e": 0.49, "back_bonds_an_atom": {"before": 4.0, "kept": 0.5, "broken": 3.5, "new": {"Si": 0.5}}, "kept_back_bonds": {"to": "Si", "length_Å": [2.47, 2.406], "ICOHP_eV": [-4.29, -5.01], "ICOBI": [0.853, 0.82]}}, {"atoms": "1 lifted Si, bonded to 3 S of the added atoms", "rise_Å": 3.33, "Bader_charge_e": [-0.13, 2.0], "change_of_Löwdin_charge_e": 0.57, "back_bonds_an_atom": {"before": 4.0, "kept": 0.0, "broken": 4.0, "new": {"Si": 1.0}}}], "broken_back_bonds_in_the_cell": 20}, "levels_eV": {"about": "The edges are the highest filled and lowest empty levels on the mesh, from the vacuum over the top face. The whole slab's are often states of its untreated back, so the upper half's take only levels with a third or more of their weight above about the starting slab's middle, and can jump by 1 eV or more as a level crosses that share. They are a thin slab's, which may be surface states, and aren't the bulk's ionisation energy or electron affinity.", "edges": {"r²SCAN+rVV10": {"before": {"whole_slab": [-5.07, -4.35], "upper_half": [-5.07, -4.35]}, "after": {"whole_slab": [-5.73, -4.57], "upper_half": [-5.73, -4.57]}}, "HSE06": {"before": {"whole_slab": [-5.21, -4.15], "upper_half": [-5.21, -4.15]}, "after": {"whole_slab": [-6.01, -4.44], "upper_half": [-6.01, -4.44]}}}, "rise_of_the_vacuum_level_over_the_held_atoms'_potential": {"r²SCAN+rVV10": 0.52, "RPBE": 0.51, "rev-vdW-DF2": 0.54, "HSE06": 0.65}}, "other_structures": {"others_that_r²SCAN+rVV10_relaxed_to_within_0.01_to_0.2_eV_a_cell": 1, "some_with_other_sites_or_bonds (which needn't be the next lowest)": [{"r²SCAN+rVV10_energy_above_this_one_eV_a_cell": 0.91, "added_atoms": "8 S bonded to 2 Si; 2 S bonded to 2 Si, with at least one of those over 0.6 Å above it; 2 S bonded to 3 Si. Broken bonds of the surface's own: 19. New ones: 5."}, {"r²SCAN+rVV10_energy_above_this_one_eV_a_cell": 1.11, "added_atoms": "9 S bonded to 2 Si; 2 S bonded to 2 Si, with at least one of those over 0.6 Å above it; 1 S bonded to 3 Si. Broken bonds of the surface's own: 14. New ones: 1."}, {"r²SCAN+rVV10_energy_above_this_one_eV_a_cell": 1.12, "added_atoms": "7 S bonded to 2 Si; 3 S bonded to 2 Si, with at least one of those over 0.6 Å above it; 1 S bonded to 1 Si; 1 S bonded to 3 Si. Broken bonds of the surface's own: 13. New ones: 1."}]}, "structure": {"about": "Relaxed in r²SCAN+rVV10, in Cartesian Å, and without its 54 deepest atoms.", "cell": [[13.315, 0.0, 0.0], [-6.657, 11.531, 0.0], [0.0, 0.0, 29.0]], "added": ["S -2.82 6.70 15.24", "S -1.75 10.02 14.53", "S 9.37 3.69 14.24", "S -0.02 7.39 13.29", "S 1.43 4.29 12.75", "S 8.88 0.51 12.67", "S 5.41 1.30 12.62", "S 11.85 2.22 12.51", "S -4.21 10.97 12.49", "S 5.81 8.32 11.79", "S 5.51 5.36 10.64", "S 2.11 7.69 10.42"], "others": ["Si -2.01 8.04 13.78", "Si -2.77 5.36 13.55", "Si -0.50 5.37 12.62", "Si -2.05 10.84 12.58", "Si 9.70 2.50 12.48", "Si -3.47 7.24 12.06", "Si 7.79 7.72 11.00", "Si 2.08 3.98 10.66", "Si -1.23 9.63 10.64", "Si 2.20 11.50 10.56", "Si 8.94 3.64 10.51", "Si 5.47 1.69 10.49", "Si 12.15 1.81 10.41", "Si -4.48 11.43 10.41", "Si -1.00 5.62 10.37", "Si -2.23 7.58 10.00", "Si 7.56 5.56 9.94", "Si 4.38 3.69 9.90", "Si 1.02 9.53 9.89", "Si 1.11 1.94 9.83", "Si 5.39 9.16 9.82", "Si 4.39 11.33 9.72", "Si 7.70 1.81 9.66", "Si 1.17 5.87 9.60", "Si 11.10 3.75 9.56", "Si -2.28 11.40 9.53", "Si 7.69 9.56 9.53", "Si 4.57 7.89 7.69", "Si -2.28 7.66 7.56", "Si 7.72 5.72 7.52", "Si 4.38 3.85 7.50", "Si 1.09 9.61 7.49", "Si 1.09 1.91 7.45"]}, "beyond_DFT": {"method": "The RPA is exact exchange and the random-phase approximation's correlation on PBEsol's orbitals, in our DFT code, as single points without spin on the r²SCAN+rVV10 structures, and rSE adds renormalised single excitations. The slabs have one shifted k-point, or 2×2 where that needed a large correction, and 10 Å or more of vacuum, and the response a cutoff of 200 eV, with our DFT code's own corrections for the mesh and that cutoff. A 2×2 mesh moved three such energies by at most 2%, and six with large corrections by 1 to 22% (about 0.02 eV at most). 400 eV moved three on Si(100) by about 1%. These values haven't been checked against measurements.", "k_mesh": "1×1", "reaction": "H₂S(g) → S(surface) + H₂(g)", "mean_from_the_starting_surface_eV": {"RPA": -1.45, "RPA+rSE": -1.61}}, "run_times": ["r²SCAN+rVV10 relaxation of the starting surface in our DFT code, with other functionals' single points (87 atoms): 509 s on 16 vCPUs (AMD EPYC).", "r²SCAN+rVV10 relaxations of a gas in our DFT code, with other functionals' single points, 6 runs (1 to 3 atoms): 29 to 671 s each on 8 vCPUs (AMD EPYC).", "relaxations with the treatment undone, on the learned potential PET-MAD-S (1.6): 37 s on 16 vCPUs (AMD EPYC 9755).", "r²SCAN+rVV10 relaxations of the surfaces that products leave behind, in our DFT code, with other functionals' single points, 2 runs (86 to 97 atoms): 1,273 to 13,990 s each on 16 vCPUs (AMD EPYC, AMD EPYC 9755).", "HSE06 single points in our DFT code, from r²SCAN+rVV10's states, 2 runs (87 to 97 atoms): 68 to 142 s each on one H100.", "basin hopping on the learned potentials PET-MAD-XS and PET-MAD-S (1.6), 4 runs (99 atoms): 1,367 to 1,858 s each on 16 vCPUs (AMD EPYC, Intel Xeon).", "random changes to structures, with no calculation: 7 s on 4 vCPUs (AMD EPYC).", "relaxations with a learned potential, and not DFT, 3 runs (99 atoms): 1 to 9 s each on one shared H100.", "r²SCAN+rVV10 relaxations of a coverage's candidates in our DFT code, with other functionals' single points (99 atoms): 8,669 s on 32 vCPUs (Intel Xeon 6975P-C).", "r²SCAN+rVV10 relaxations of a coverage's candidates in our DFT code, with other functionals' single points, 3 runs (99 atoms): 2,143 to 15,505 s each on 16 vCPUs (AMD EPYC 9755, Intel Xeon 6975P-C).", "the RPA on PBEsol's orbitals, in our DFT code, 4 runs (2 to 99 atoms): 11 to 78 s each on one H100."]}